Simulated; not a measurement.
{"material": "amorphous Ti₀.₆Sr₀.₄O₁.₆ on GaN", "family": "amorphous insulators on GaN and silicon carbide", "design": {"channel": "GaN", "host": "Ti", "guest": "Sr", "share": 0.4, "nitrogen": 0}, "what": "one periodic stack of amorphous Ti₀.₆Sr₀.₄O₁.₆ and GaN(0001), with two interfaces", "formula": "Ga120Sr16Ti24H18N120O73", "method": "Quenched from the melt with the learned potential PET-MAD, and partly relaxed in r²SCAN with the channel's inner planes held. The barriers use this stack's line-up, HSE06 edges for the channel, and dielectric-dependent PBE0 edges for the vibrating glass. The channel is two mirrored halves, whose backs are capped with hydrogen and face each other across a gap.", "check_against_measurements": {"summary": "Barriers for holes were compared with 18 photoemission values from three groups, mostly of simple oxides on GaN. A change of insulator within one group's values was 0.63 eV off, against 1.03 eV for predicting no change, but among the metal oxides alone it was hardly better than predicting no change. Barriers for electrons failed the same check (1.6 eV off, no better than no change), and oxynitrides, the interface's own dipole and the other properties are unchecked.", "properties": {"barrier for holes": {"bar": "missed, with an error in a change of 0.63 eV, where 0.5 was allowed and predicting no change gives 1.03", "least_change_taken_as_resolved": "0.65 eV"}}, "failed": {"barrier for electrons": "an error in a change of 1.63 eV, against a bar of 0.50 and 1.60 for predicting no change"}}, "known_limit": "Against 12 measured cases on GaN and SiC, ten of this method's conduction edges were within about 0.8 eV, as often high as low. MgO's was about 3 eV too low, and that of an oxide of Al and Ti 1.5 eV too high. So a change in the barrier for electrons between insulators was no better than predicting none.", "caveats": ["By our own rule, a cell is partly crystallised if its cations' strongest Bragg peak is over half a perfect crystal's. Glassy ones have 0.15 to 0.4 of it, and some lie between.", "The hybrid's gaps of these glasses can miss those of real films by about 2 eV either way. Silica's is 9.9 eV against a measured 8.9 (Afanas'ev and Stesmans, 2000), and MgO's barriers on GaN are 2.3 eV for holes and 0.1 for electrons, against a measured 1.2 and 2.8 (Supardan and colleagues, 2019)."], "against_photoemission": "This very pair wasn't compared. In the check's TiO₂ on GaN, the insulator's conduction edge over the channel's valence edge is 0.53 eV above one group's measured value, and the barrier for holes is 0.34 eV above one group's measured value. This design may miss by another amount.", "quench_ps": 13.8, "partly_crystallised": false, "strongest_bragg_peak_of_the_cations": 0.186, "barriers_ev": {"electrons": 1.494, "holes": 0.968}, "r2scan_gap_at_one_k_point_ev": 1.989, "largest_force_left_ev_angstrom": 0.059, "structure_from_learned_potential": {"lattice_angstrom": [[9.567, 5.524, 0.0], [-9.567, 5.524, 0.0], [0.0, 0.0, 46.575]], "sites_fractional": [["Ga", 0.0015, 0.4975, 0.6022], ["Ga", 0.1622, 0.8318, 0.6009], ["Ga", 0.9963, 0.9987, 0.6022], ["Ga", 0.1647, 0.3316, 0.6024], ["Ga", 0.3333, 0.6672, 0.6014], ["Ga", 0.3309, 0.1652, 0.6014], ["Ga", 0.496, 0.4945, 0.6029], ["Ga", 0.6663, 0.8358, 0.6035], ["Ga", 0.4972, 0.9995, 0.6025], ["Ga", 0.6631, 0.3305, 0.6031], ["Ga", 0.833, 0.6675, 0.6043], ["Ga", 0.833, 0.1659, 0.6013], ["N", 0.1658, 0.6669, 0.5883], ["N", 0.3307, 0.9989, 0.5878], ["N", 0.164, 0.1651, 0.5888], ["N", 0.332, 0.4982, 0.5886], ["N", 0.4999, 0.8342, 0.589], ["N", 0.4981, 0.3307, 0.5881], ["N", 0.6639, 0.6652, 0.5905], ["N", 0.8313, 0.998, 0.5878], ["N", 0.6646, 0.1656, 0.589], ["N", 0.8325, 0.4993, 0.5902], ["N", 0.9955, 0.8323, 0.5883], ["N", 0.9996, 0.3312, 0.5878], ["Ga", 0.1666, 0.6667, 0.5465], ["Ga", 0.3332, 0.0, 0.5464], ["Ga", 0.1662, 0.1664, 0.5467], ["Ga", 0.3333, 0.4994, 0.5468], ["Ga", 0.5005, 0.8337, 0.5469], ["Ga", 0.5, 0.3331, 0.5466], ["Ga", 0.6665, 0.6666, 0.5477], ["Ga", 0.833, 0.9994, 0.5465], ["Ga", 0.6662, 0.1666, 0.5469], ["Ga", 0.8332, 0.5002, 0.5475], ["Ga", 0.999, 0.8331, 0.5466], ["Ga", 0.0002, 0.333, 0.5464], ["N", 0.0, 0.5, 0.5329], ["N", 0.1667, 0.8333, 0.5329], ["N", 0.0, 0.0, 0.5329], ["N", 0.1667, 0.3333, 0.5329], ["N", 0.3333, 0.6667, 0.5329], ["N", 0.3333, 0.1667, 0.5329], ["N", 0.5, 0.5, 0.5329], ["N", 0.6667, 0.8333, 0.5329], ["N", 0.5, 0.0, 0.5329], ["N", 0.6667, 0.3333, 0.5329], ["N", 0.8333, 0.6667, 0.5329], ["N", 0.8333, 0.1667, 0.5329], ["Ga", 0.0, 0.5, 0.4909], ["Ga", 0.1667, 0.8333, 0.4909], ["Ga", 0.0, 0.0, 0.4909], ["Ga", 0.1667, 0.3333, 0.4909], ["Ga", 0.3333, 0.6667, 0.4909], ["Ga", 0.3333, 0.1667, 0.4909], ["Ga", 0.5, 0.5, 0.4909], ["Ga", 0.6667, 0.8333, 0.4909], ["Ga", 0.5, 0.0, 0.4909], ["Ga", 0.6667, 0.3333, 0.4909], ["Ga", 0.8333, 0.6667, 0.4909], ["Ga", 0.8333, 0.1667, 0.4909], ["N", 0.1667, 0.6667, 0.4771], ["N", 0.3333, 1.0, 0.4771], ["N", 0.1667, 0.1667, 0.4771], ["N", 0.3333, 0.5, 0.4771], ["N", 0.5, 0.8333, 0.4771], ["N", 0.5, 0.3333, 0.4771], ["N", 0.6667, 0.6667, 0.4771], ["N", 0.8333, 1.0, 0.4771], ["N", 0.6667, 0.1667, 0.4771], ["N", 0.8333, 0.5, 0.4771], ["N", 0.0, 0.8333, 0.4771], ["N", 1.0, 0.3333, 0.4771], ["Ga", 0.1667, 0.6667, 0.4351], ["Ga", 0.3333, 1.0, 0.4351], ["Ga", 0.1667, 0.1667, 0.4351], ["Ga", 0.3333, 0.5, 0.4351], ["Ga", 0.5, 0.8333, 0.4351], ["Ga", 0.5, 0.3333, 0.4351], ["Ga", 0.6667, 0.6667, 0.4351], ["Ga", 0.8333, 1.0, 0.4351], ["Ga", 0.6667, 0.1667, 0.4351], ["Ga", 0.8333, 0.5, 0.4351], ["Ga", 0.0, 0.8333, 0.4351], ["Ga", 1.0, 0.3333, 0.4351], ["N", 0.0, 0.5, 0.4214], ["N", 0.1667, 0.8333, 0.4214], ["N", 0.0, 0.0, 0.4214], ["N", 0.1667, 0.3333, 0.4214], ["N", 0.3333, 0.6667, 0.4214], ["N", 0.3333, 0.1667, 0.4214], ["N", 0.5, 0.5, 0.4214], ["N", 0.6667, 0.8333, 0.4214], ["N", 0.5, 0.0, 0.4214], ["N", 0.6667, 0.3333, 0.4214], ["N", 0.8333, 0.6667, 0.4214], ["N", 0.8333, 0.1667, 0.4214], ["Ga", 0.0, 0.5, 0.3794], ["Ga", 0.1667, 0.8333, 0.3794], ["Ga", 0.0, 0.0, 0.3794], ["Ga", 0.1667, 0.3333, 0.3794], ["Ga", 0.3333, 0.6667, 0.3794], ["Ga", 0.3333, 0.1667, 0.3794], ["Ga", 0.5, 0.5, 0.3794], ["Ga", 0.6667, 0.8333, 0.3794], ["Ga", 0.5, 0.0, 0.3794], ["Ga", 0.6667, 0.3333, 0.3794], ["Ga", 0.8333, 0.6667, 0.3794], ["Ga", 0.8333, 0.1667, 0.3794], ["N", 0.1667, 0.6667, 0.3656], ["N", 0.3333, 1.0, 0.3656], ["N", 0.1667, 0.1667, 0.3656], ["N", 0.3333, 0.5, 0.3656], ["N", 0.5, 0.8333, 0.3656], ["N", 0.5, 0.3333, 0.3656], ["N", 0.6667, 0.6667, 0.3656], ["N", 0.8333, 1.0, 0.3656], ["N", 0.6667, 0.1667, 0.3656], ["N", 0.8333, 0.5, 0.3656], ["N", 0.0, 0.8333, 0.3656], ["N", 1.0, 0.3333, 0.3656], ["H", 0.3333, 1.0, 0.3437], ["H", 0.1667, 0.1667, 0.3437], ["H", 0.3333, 0.5, 0.3437], ["H", 0.5, 0.8333, 0.3437], ["H", 0.6667, 0.6667, 0.3437], ["H", 0.6667, 0.1667, 0.3437], ["H", 0.8333, 0.5, 0.3437], ["H", 0.0, 0.8333, 0.3437], ["H", 1.0, 0.3333, 0.3437], ["Ga", 0.0029, 0.5022, 0.9986], ["Ga", 0.1693, 0.8389, 0.9998], ["Ga", 0.9963, 0.0003, 0.0005], ["Ga", 0.1647, 0.3361, 0.0012], ["Ga", 0.3344, 0.6687, 0.9994], ["Ga", 0.3324, 0.1666, 0.0002], ["Ga", 0.4986, 0.4991, 0.0074], ["Ga", 0.666, 0.836, 0.0077], ["Ga", 0.5077, 0.0008, 0.9959], ["Ga", 0.6539, 0.3215, 0.9987], ["Ga", 0.8322, 0.6588, 0.9974], ["Ga", 0.8349, 0.1807, 0.9959], ["N", 0.1678, 0.6699, 0.0135], ["N", 0.3394, 0.0026, 0.0127], ["N", 0.1639, 0.1666, 0.0143], ["N", 0.3335, 0.5028, 0.0141], ["N", 0.4979, 0.8318, 0.0143], ["N", 0.4952, 0.3326, 0.0152], ["N", 0.6681, 0.6675, 0.0136], ["N", 0.8315, 0.0059, 0.0128], ["N", 0.6661, 0.1638, 0.0137], ["N", 0.8292, 0.4921, 0.0124], ["N", 0.9967, 0.8317, 0.0126], ["N", 0.0011, 0.3378, 0.014], ["Ga", 0.1659, 0.6667, 0.0553], ["Ga", 0.335, 0.0001, 0.0549], ["Ga", 0.1669, 0.1668, 0.0558], ["Ga", 0.3315, 0.5004, 0.0567], ["Ga", 0.4975, 0.8339, 0.0563], ["Ga", 0.4999, 0.331, 0.0569], ["Ga", 0.6689, 0.6669, 0.0571], ["Ga", 0.8355, 0.0041, 0.0559], ["Ga", 0.6667, 0.1657, 0.0548], ["Ga", 0.8329, 0.4979, 0.0546], ["Ga", 1.0, 0.8329, 0.0551], ["Ga", 0.999, 0.3338, 0.0554], ["N", 0.0, 0.5, 0.0695], ["N", 0.1667, 0.8333, 0.0695], ["N", 0.0, 0.0, 0.0695], ["N", 0.1667, 0.3333, 0.0695], ["N", 0.3333, 0.6667, 0.0695], ["N", 0.3333, 0.1667, 0.0695], ["N", 0.5, 0.5, 0.0695], ["N", 0.6667, 0.8333, 0.0695], ["N", 0.5, 0.0, 0.0695], ["N", 0.6667, 0.3333, 0.0695], ["N", 0.8333, 0.6667, 0.0695], ["N", 0.8333, 0.1667, 0.0695], ["Ga", 0.0, 0.5, 0.1115], ["Ga", 0.1667, 0.8333, 0.1115], ["Ga", 0.0, 0.0, 0.1115], ["Ga", 0.1667, 0.3333, 0.1115], ["Ga", 0.3333, 0.6667, 0.1115], ["Ga", 0.3333, 0.1667, 0.1115], ["Ga", 0.5, 0.5, 0.1115], ["Ga", 0.6667, 0.8333, 0.1115], ["Ga", 0.5, 0.0, 0.1115], ["Ga", 0.6667, 0.3333, 0.1115], ["Ga", 0.8333, 0.6667, 0.1115], ["Ga", 0.8333, 0.1667, 0.1115], ["N", 0.1667, 0.6667, 0.1253], ["N", 0.3333, 1.0, 0.1253], ["N", 0.1667, 0.1667, 0.1253], ["N", 0.3333, 0.5, 0.1253], ["N", 0.5, 0.8333, 0.1253], ["N", 0.5, 0.3333, 0.1253], ["N", 0.6667, 0.6667, 0.1253], ["N", 0.8333, 1.0, 0.1253], ["N", 0.6667, 0.1667, 0.1253], ["N", 0.8333, 0.5, 0.1253], ["N", 0.0, 0.8333, 0.1253], ["N", 1.0, 0.3333, 0.1253], ["Ga", 0.1667, 0.6667, 0.1673], ["Ga", 0.3333, 1.0, 0.1673], ["Ga", 0.1667, 0.1667, 0.1673], ["Ga", 0.3333, 0.5, 0.1673], ["Ga", 0.5, 0.8333, 0.1673], ["Ga", 0.5, 0.3333, 0.1673], ["Ga", 0.6667, 0.6667, 0.1673], ["Ga", 0.8333, 1.0, 0.1673], ["Ga", 0.6667, 0.1667, 0.1673], ["Ga", 0.8333, 0.5, 0.1673], ["Ga", 0.0, 0.8333, 0.1673], ["Ga", 1.0, 0.3333, 0.1673], ["N", 0.0, 0.5, 0.181], ["N", 0.1667, 0.8333, 0.181], ["N", 0.0, 0.0, 0.181], ["N", 0.1667, 0.3333, 0.181], ["N", 0.3333, 0.6667, 0.181], ["N", 0.3333, 0.1667, 0.181], ["N", 0.5, 0.5, 0.181], ["N", 0.6667, 0.8333, 0.181], ["N", 0.5, 0.0, 0.181], ["N", 0.6667, 0.3333, 0.181], ["N", 0.8333, 0.6667, 0.181], ["N", 0.8333, 0.1667, 0.181], ["Ga", 0.0, 0.5, 0.2231], ["Ga", 0.1667, 0.8333, 0.2231], ["Ga", 0.0, 0.0, 0.2231], ["Ga", 0.1667, 0.3333, 0.2231], ["Ga", 0.3333, 0.6667, 0.2231], ["Ga", 0.3333, 0.1667, 0.2231], ["Ga", 0.5, 0.5, 0.2231], ["Ga", 0.6667, 0.8333, 0.2231], ["Ga", 0.5, 0.0, 0.2231], ["Ga", 0.6667, 0.3333, 0.2231], ["Ga", 0.8333, 0.6667, 0.2231], ["Ga", 0.8333, 0.1667, 0.2231], ["N", 0.1667, 0.6667, 0.2368], ["N", 0.3333, 1.0, 0.2368], ["N", 0.1667, 0.1667, 0.2368], ["N", 0.3333, 0.5, 0.2368], ["N", 0.5, 0.8333, 0.2368], ["N", 0.5, 0.3333, 0.2368], ["N", 0.6667, 0.6667, 0.2368], ["N", 0.8333, 1.0, 0.2368], ["N", 0.6667, 0.1667, 0.2368], ["N", 0.8333, 0.5, 0.2368], ["N", 0.0, 0.8333, 0.2368], ["N", 1.0, 0.3333, 0.2368], ["H", 0.3333, 1.0, 0.2587], ["H", 0.1667, 0.1667, 0.2587], ["H", 0.3333, 0.5, 0.2587], ["H", 0.5, 0.8333, 0.2587], ["H", 0.6667, 0.6667, 0.2587], ["H", 0.6667, 0.1667, 0.2587], ["H", 0.8333, 0.5, 0.2587], ["H", 0.0, 0.8333, 0.2587], ["H", 1.0, 0.3333, 0.2587], ["O", 0.9883, 0.0053, 0.6427], ["O", 0.8826, 0.0898, 0.7472], ["O", 0.1249, 0.5776, 0.6919], ["O", 0.0276, 0.4854, 0.6406], ["O", 0.7663, 0.8295, 0.9026], ["O", 0.8063, 0.4678, 0.815], ["Ti", 0.807, 0.0144, 0.6639], ["Sr", 0.0849, 0.3889, 0.9135], ["O", 0.286, 0.2555, 0.6927], ["Ti", 0.9604, 0.8366, 0.6686], ["O", 0.3716, 0.5917, 0.7487], ["O", 0.8122, 0.6329, 0.9595], ["Sr", 0.7354, 0.0239, 0.9288], ["O", 0.169, 0.3295, 0.6429], ["O", 0.3295, 0.6669, 0.96], ["O", 0.7611, 0.5276, 0.7568], ["O", 0.1599, 0.4995, 0.7964], ["Sr", 0.409, 0.7281, 0.8794], ["O", 0.3767, 0.9303, 0.8724], ["Ti", 0.9187, 0.2091, 0.7203], ["Ti", 0.7602, 0.7621, 0.8677], ["O", 0.6297, 0.124, 0.8918], ["O", 0.9795, 0.3698, 0.8466], ["Sr", 0.9549, 0.8246, 0.9311], ["Ti", 0.4943, 0.1221, 0.8628], ["Ti", 0.1448, 0.1745, 0.667], ["O", 0.8182, 0.7363, 0.7984], ["Ti", 0.1629, 0.4469, 0.8395], ["O", 0.0972, 0.3624, 0.736], ["O", 0.6444, 0.817, 0.7623], ["Sr", 0.5627, 0.652, 0.6776], ["O", 0.851, 0.2235, 0.9582], ["O", 0.9869, 0.0181, 0.9608], ["O", 0.0979, 0.7406, 0.796], ["O", 0.1533, 0.1993, 0.9117], ["O", 0.8413, 0.3218, 0.7192], ["O", 0.3315, 0.6498, 0.6409], ["O", 0.1445, 0.0021, 0.6828], ["O", 0.3242, 0.1605, 0.6421], ["Ti", 0.1541, 0.7658, 0.7129], ["Ti", 0.6798, 0.2387, 0.8152], ["Sr", 0.8892, 0.8677, 0.7451], ["O", 0.1535, 0.8529, 0.6403], ["O", 0.1301, 0.9167, 0.8946], ["O", 0.5335, 0.4588, 0.8004], ["Ti", 0.176, 0.8325, 0.8693], ["O", 0.4894, 0.1225, 0.8211], ["Sr", 0.7188, 0.9094, 0.8105], ["O", 0.8721, 0.4153, 0.8897], ["O", 0.2474, 0.6675, 0.8394], ["O", 0.5898, 0.279, 0.9624], ["O", 0.8313, 0.1495, 0.6402], ["O", 0.1765, 0.8392, 0.9596], ["Sr", 0.6154, 0.2939, 0.7349], ["Ti", 0.8442, 0.505, 0.8579], ["O", 0.5277, 0.9748, 0.9584], ["Ti", 0.8066, 0.2283, 0.8704], ["Ti", 0.2889, 0.1087, 0.7143], ["O", 0.8991, 0.1671, 0.8899], ["Sr", 0.4658, 0.4299, 0.8516], ["O", 0.0006, 0.6745, 0.8564], ["O", 0.6056, 0.4354, 0.692], ["O", 0.7417, 0.1285, 0.8336], ["O", 0.6718, 0.3073, 0.854], ["O", 0.9929, 0.1578, 0.6874], ["O", 0.1731, 0.3402, 0.9618], ["Sr", 0.3131, 0.9985, 0.7815], ["O", 0.9828, 0.724, 0.6977], ["Ti", 0.5134, 0.9585, 0.7021], ["O", 0.6773, 0.8584, 0.643], ["Ti", 0.3098, 0.9845, 0.6585], ["O", 0.4423, 0.1314, 0.6929], ["O", 0.7297, 0.5758, 0.8695], ["O", 0.3007, 0.5015, 0.6905], ["Ti", 0.2231, 0.5327, 0.7222], ["O", 0.4006, 0.8124, 0.7865], ["Sr", 0.9438, 0.4563, 0.7673], ["O", 0.6452, 0.3273, 0.6428], ["O", 0.9047, 0.8921, 0.8446], ["O", 0.2621, 0.4783, 0.8737], ["O", 0.4886, 0.4632, 0.6422], ["O", 0.7059, 0.047, 0.6924], ["Ti", 0.483, 0.7883, 0.7518], ["O", 0.5002, 0.983, 0.739], ["Ti", 0.153, 0.1775, 0.9482], ["Ti", 0.1923, 0.6921, 0.9452], ["O", 0.0621, 0.9729, 0.789], ["O", 0.1757, 0.9362, 0.8378], ["O", 0.8532, 0.6892, 0.644], ["O", 0.4017, 0.1992, 0.8762], ["O", 0.0335, 0.5328, 0.9584], ["Ti", 0.2275, 0.6845, 0.8016], ["O", 0.195, 0.6922, 0.907], ["O", 0.4587, 0.9938, 0.6414], ["O", 0.6018, 0.7337, 0.851], ["O", 0.7096, 0.2469, 0.7783], ["O", 0.8344, 0.8594, 0.6885], ["Ti", 0.0092, 0.8409, 0.8139], ["O", 0.2953, 0.1546, 0.9615], ["O", 0.2206, 0.3234, 0.8277], ["O", 0.3106, 0.8653, 0.6893], ["O", 0.3563, 0.1979, 0.7478], ["Sr", 0.2937, 0.3696, 0.7765], ["Ti", 0.5048, 0.3299, 0.6634], ["Sr", 0.4249, 0.0844, 0.9311], ["O", 0.172, 0.665, 0.7422], ["Sr", 0.7935, 0.4199, 0.938], ["O", 0.1853, 0.9263, 0.7333], ["Ti", 0.1909, 0.5142, 0.6601], ["Sr", 0.123, 0.1093, 0.8638], ["O", 0.4905, 0.7887, 0.7092], ["Ti", 0.7174, 0.5461, 0.7923], ["Sr", 0.8595, 0.4794, 0.6758]]}, "structure_after_r2scan": {"lattice_angstrom": [[9.567, 5.524, 0.0], [-9.567, 5.524, 0.0], [0.0, 0.0, 46.575]], "sites_fractional": [["Ga", 0.006, 0.4986, 0.6025], ["Ga", 0.1653, 0.8336, 0.6012], ["Ga", 0.9992, 0.9997, 0.6025], ["Ga", 0.1673, 0.3321, 0.603], ["Ga", 0.3365, 0.6679, 0.6016], ["Ga", 0.3341, 0.167, 0.6018], ["Ga", 0.4996, 0.4954, 0.6034], ["Ga", 0.6696, 0.8361, 0.6034], ["Ga", 0.4996, 0.0004, 0.602], ["Ga", 0.6677, 0.3318, 0.6028], ["Ga", 0.8363, 0.6683, 0.6045], ["Ga", 0.8355, 0.1658, 0.6016], ["N", 0.1693, 0.6687, 0.5885], ["N", 0.333, 0.0006, 0.5878], ["N", 0.1669, 0.1661, 0.5891], ["N", 0.3348, 0.4983, 0.5889], ["N", 0.5029, 0.835, 0.589], ["N", 0.5016, 0.3317, 0.5884], ["N", 0.6671, 0.6656, 0.5905], ["N", 0.8345, 0.9987, 0.5879], ["N", 0.6679, 0.1663, 0.5889], ["N", 0.8369, 0.5007, 0.5903], ["N", 0.9984, 0.8335, 0.5885], ["N", 0.0024, 0.3317, 0.5881], ["Ga", 0.167, 0.667, 0.5467], ["Ga", 0.3333, 0.0003, 0.5464], ["Ga", 0.1665, 0.1666, 0.5469], ["Ga", 0.3336, 0.4993, 0.547], ["Ga", 0.5008, 0.8338, 0.5469], ["Ga", 0.5002, 0.3332, 0.5467], ["Ga", 0.6669, 0.6666, 0.5478], ["Ga", 0.8335, 0.9996, 0.5466], ["Ga", 0.6668, 0.1668, 0.5469], ["Ga", 0.834, 0.5006, 0.5476], ["Ga", 0.9993, 0.8333, 0.5468], ["Ga", 0.0006, 0.3331, 0.5466], ["N", 0.0, 0.5, 0.5329], ["N", 0.1667, 0.8333, 0.5329], ["N", 0.0, 0.0, 0.5329], ["N", 0.1667, 0.3333, 0.5329], ["N", 0.3333, 0.6667, 0.5329], ["N", 0.3333, 0.1667, 0.5329], ["N", 0.5, 0.5, 0.5329], ["N", 0.6667, 0.8333, 0.5329], ["N", 0.5, 0.0, 0.5329], ["N", 0.6667, 0.3333, 0.5329], ["N", 0.8333, 0.6667, 0.5329], ["N", 0.8333, 0.1667, 0.5329], ["Ga", 0.0, 0.5, 0.4909], ["Ga", 0.1667, 0.8333, 0.4909], ["Ga", 0.0, 0.0, 0.4909], ["Ga", 0.1667, 0.3333, 0.4909], ["Ga", 0.3333, 0.6667, 0.4909], ["Ga", 0.3333, 0.1667, 0.4909], ["Ga", 0.5, 0.5, 0.4909], ["Ga", 0.6667, 0.8333, 0.4909], ["Ga", 0.5, 0.0, 0.4909], ["Ga", 0.6667, 0.3333, 0.4909], ["Ga", 0.8333, 0.6667, 0.4909], ["Ga", 0.8333, 0.1667, 0.4909], ["N", 0.1667, 0.6667, 0.4771], ["N", 0.3333, 1.0, 0.4771], ["N", 0.1667, 0.1667, 0.4771], ["N", 0.3333, 0.5, 0.4771], ["N", 0.5, 0.8333, 0.4771], ["N", 0.5, 0.3333, 0.4771], ["N", 0.6667, 0.6667, 0.4771], ["N", 0.8333, 1.0, 0.4771], ["N", 0.6667, 0.1667, 0.4771], ["N", 0.8333, 0.5, 0.4771], ["N", 0.0, 0.8333, 0.4771], ["N", 1.0, 0.3333, 0.4771], ["Ga", 0.1667, 0.6667, 0.4351], ["Ga", 0.3333, 1.0, 0.4351], ["Ga", 0.1667, 0.1667, 0.4351], ["Ga", 0.3333, 0.5, 0.4351], ["Ga", 0.5, 0.8333, 0.4351], ["Ga", 0.5, 0.3333, 0.4351], ["Ga", 0.6667, 0.6667, 0.4351], ["Ga", 0.8333, 1.0, 0.4351], ["Ga", 0.6667, 0.1667, 0.4351], ["Ga", 0.8333, 0.5, 0.4351], ["Ga", 0.0, 0.8333, 0.4351], ["Ga", 1.0, 0.3333, 0.4351], ["N", 0.0, 0.5, 0.4214], ["N", 0.1667, 0.8333, 0.4214], ["N", 0.0, 0.0, 0.4214], ["N", 0.1667, 0.3333, 0.4214], ["N", 0.3333, 0.6667, 0.4214], ["N", 0.3333, 0.1667, 0.4214], ["N", 0.5, 0.5, 0.4214], ["N", 0.6667, 0.8333, 0.4214], ["N", 0.5, 0.0, 0.4214], ["N", 0.6667, 0.3333, 0.4214], ["N", 0.8333, 0.6667, 0.4214], ["N", 0.8333, 0.1667, 0.4214], ["Ga", 0.0, 0.5, 0.3794], ["Ga", 0.1667, 0.8333, 0.3794], ["Ga", 0.0, 0.0, 0.3794], ["Ga", 0.1667, 0.3333, 0.3794], ["Ga", 0.3333, 0.6667, 0.3794], ["Ga", 0.3333, 0.1667, 0.3794], ["Ga", 0.5, 0.5, 0.3794], ["Ga", 0.6667, 0.8333, 0.3794], ["Ga", 0.5, 0.0, 0.3794], ["Ga", 0.6667, 0.3333, 0.3794], ["Ga", 0.8333, 0.6667, 0.3794], ["Ga", 0.8333, 0.1667, 0.3794], ["N", 0.1667, 0.6667, 0.3656], ["N", 0.3333, 1.0, 0.3656], ["N", 0.1667, 0.1667, 0.3656], ["N", 0.3333, 0.5, 0.3656], ["N", 0.5, 0.8333, 0.3656], ["N", 0.5, 0.3333, 0.3656], ["N", 0.6667, 0.6667, 0.3656], ["N", 0.8333, 1.0, 0.3656], ["N", 0.6667, 0.1667, 0.3656], ["N", 0.8333, 0.5, 0.3656], ["N", 0.0, 0.8333, 0.3656], ["N", 1.0, 0.3333, 0.3656], ["H", 0.3333, 1.0, 0.3437], ["H", 0.1667, 0.1667, 0.3437], ["H", 0.3333, 0.5, 0.3437], ["H", 0.5, 0.8333, 0.3437], ["H", 0.6667, 0.6667, 0.3437], ["H", 0.6667, 0.1667, 0.3437], ["H", 0.8333, 0.5, 0.3437], ["H", 0.0, 0.8333, 0.3437], ["H", 1.0, 0.3333, 0.3437], ["Ga", 0.0042, 0.5023, 0.9979], ["Ga", 0.1694, 0.8387, 0.9992], ["Ga", 0.996, 0.0, 0.9998], ["Ga", 0.1648, 0.3359, 0.0007], ["Ga", 0.3347, 0.6689, 0.9997], ["Ga", 0.3316, 0.1663, 0.0001], ["Ga", 0.4992, 0.4991, 0.0066], ["Ga", 0.6656, 0.8359, 0.0073], ["Ga", 0.5069, 0.0017, 0.9959], ["Ga", 0.6547, 0.3224, 0.9978], ["Ga", 0.8339, 0.6588, 0.9963], ["Ga", 0.8337, 0.181, 0.9977], ["N", 0.168, 0.6702, 0.0135], ["N", 0.3382, 0.0024, 0.0127], ["N", 0.1632, 0.1665, 0.0141], ["N", 0.3339, 0.5024, 0.014], ["N", 0.4983, 0.8327, 0.0144], ["N", 0.4952, 0.3325, 0.0148], ["N", 0.6691, 0.6675, 0.013], ["N", 0.8319, 0.0056, 0.013], ["N", 0.6636, 0.1644, 0.0142], ["N", 0.8305, 0.4927, 0.012], ["N", 0.9972, 0.8322, 0.0123], ["N", 0.0033, 0.3395, 0.0142], ["Ga", 0.1656, 0.6667, 0.0551], ["Ga", 0.3347, 0.0, 0.0547], ["Ga", 0.1666, 0.1668, 0.0556], ["Ga", 0.3315, 0.5002, 0.0564], ["Ga", 0.4976, 0.8342, 0.0562], ["Ga", 0.4998, 0.331, 0.0565], ["Ga", 0.6691, 0.6667, 0.0567], ["Ga", 0.8356, 0.0039, 0.0558], ["Ga", 0.6659, 0.1659, 0.055], ["Ga", 0.8331, 0.4979, 0.0541], ["Ga", 1.0, 0.8329, 0.0547], ["Ga", 0.9998, 0.3346, 0.0555], ["N", 0.0, 0.5, 0.0695], ["N", 0.1667, 0.8333, 0.0695], ["N", 0.0, 0.0, 0.0695], ["N", 0.1667, 0.3333, 0.0695], ["N", 0.3333, 0.6667, 0.0695], ["N", 0.3333, 0.1667, 0.0695], ["N", 0.5, 0.5, 0.0695], ["N", 0.6667, 0.8333, 0.0695], ["N", 0.5, 0.0, 0.0695], ["N", 0.6667, 0.3333, 0.0695], ["N", 0.8333, 0.6667, 0.0695], ["N", 0.8333, 0.1667, 0.0695], ["Ga", 0.0, 0.5, 0.1115], ["Ga", 0.1667, 0.8333, 0.1115], ["Ga", 0.0, 0.0, 0.1115], ["Ga", 0.1667, 0.3333, 0.1115], ["Ga", 0.3333, 0.6667, 0.1115], ["Ga", 0.3333, 0.1667, 0.1115], ["Ga", 0.5, 0.5, 0.1115], ["Ga", 0.6667, 0.8333, 0.1115], ["Ga", 0.5, 0.0, 0.1115], ["Ga", 0.6667, 0.3333, 0.1115], ["Ga", 0.8333, 0.6667, 0.1115], ["Ga", 0.8333, 0.1667, 0.1115], ["N", 0.1667, 0.6667, 0.1253], ["N", 0.3333, 1.0, 0.1253], ["N", 0.1667, 0.1667, 0.1253], ["N", 0.3333, 0.5, 0.1253], ["N", 0.5, 0.8333, 0.1253], ["N", 0.5, 0.3333, 0.1253], ["N", 0.6667, 0.6667, 0.1253], ["N", 0.8333, 1.0, 0.1253], ["N", 0.6667, 0.1667, 0.1253], ["N", 0.8333, 0.5, 0.1253], ["N", 0.0, 0.8333, 0.1253], ["N", 1.0, 0.3333, 0.1253], ["Ga", 0.1667, 0.6667, 0.1673], ["Ga", 0.3333, 1.0, 0.1673], ["Ga", 0.1667, 0.1667, 0.1673], ["Ga", 0.3333, 0.5, 0.1673], ["Ga", 0.5, 0.8333, 0.1673], ["Ga", 0.5, 0.3333, 0.1673], ["Ga", 0.6667, 0.6667, 0.1673], ["Ga", 0.8333, 1.0, 0.1673], ["Ga", 0.6667, 0.1667, 0.1673], ["Ga", 0.8333, 0.5, 0.1673], ["Ga", 0.0, 0.8333, 0.1673], ["Ga", 1.0, 0.3333, 0.1673], ["N", 0.0, 0.5, 0.181], ["N", 0.1667, 0.8333, 0.181], ["N", 0.0, 0.0, 0.181], ["N", 0.1667, 0.3333, 0.181], ["N", 0.3333, 0.6667, 0.181], ["N", 0.3333, 0.1667, 0.181], ["N", 0.5, 0.5, 0.181], ["N", 0.6667, 0.8333, 0.181], ["N", 0.5, 0.0, 0.181], ["N", 0.6667, 0.3333, 0.181], ["N", 0.8333, 0.6667, 0.181], ["N", 0.8333, 0.1667, 0.181], ["Ga", 0.0, 0.5, 0.2231], ["Ga", 0.1667, 0.8333, 0.2231], ["Ga", 0.0, 0.0, 0.2231], ["Ga", 0.1667, 0.3333, 0.2231], ["Ga", 0.3333, 0.6667, 0.2231], ["Ga", 0.3333, 0.1667, 0.2231], ["Ga", 0.5, 0.5, 0.2231], ["Ga", 0.6667, 0.8333, 0.2231], ["Ga", 0.5, 0.0, 0.2231], ["Ga", 0.6667, 0.3333, 0.2231], ["Ga", 0.8333, 0.6667, 0.2231], ["Ga", 0.8333, 0.1667, 0.2231], ["N", 0.1667, 0.6667, 0.2368], ["N", 0.3333, 1.0, 0.2368], ["N", 0.1667, 0.1667, 0.2368], ["N", 0.3333, 0.5, 0.2368], ["N", 0.5, 0.8333, 0.2368], ["N", 0.5, 0.3333, 0.2368], ["N", 0.6667, 0.6667, 0.2368], ["N", 0.8333, 1.0, 0.2368], ["N", 0.6667, 0.1667, 0.2368], ["N", 0.8333, 0.5, 0.2368], ["N", 0.0, 0.8333, 0.2368], ["N", 1.0, 0.3333, 0.2368], ["H", 0.3333, 1.0, 0.2587], ["H", 0.1667, 0.1667, 0.2587], ["H", 0.3333, 0.5, 0.2587], ["H", 0.5, 0.8333, 0.2587], ["H", 0.6667, 0.6667, 0.2587], ["H", 0.6667, 0.1667, 0.2587], ["H", 0.8333, 0.5, 0.2587], ["H", 0.0, 0.8333, 0.2587], ["H", 1.0, 0.3333, 0.2587], ["O", 0.9963, 0.0069, 0.643], ["O", 0.9158, 0.0993, 0.7503], ["O", 0.1423, 0.5831, 0.6923], ["O", 0.0396, 0.4898, 0.6408], ["O", 0.777, 0.8515, 0.9001], ["O", 0.8359, 0.4851, 0.815], ["Ti", 0.8131, 0.0139, 0.6639], ["Sr", 0.1331, 0.4144, 0.9093], ["O", 0.2806, 0.2549, 0.6959], ["Ti", 0.9715, 0.839, 0.6683], ["O", 0.3921, 0.597, 0.7506], ["O", 0.8191, 0.6349, 0.9583], ["Sr", 0.7404, 0.0333, 0.9304], ["O", 0.1771, 0.3306, 0.6435], ["O", 0.3347, 0.6687, 0.9604], ["O", 0.7931, 0.5421, 0.7555], ["O", 0.1848, 0.5092, 0.8001], ["Sr", 0.4544, 0.7574, 0.8786], ["O", 0.4001, 0.9448, 0.8757], ["Ti", 0.9559, 0.2231, 0.7232], ["Ti", 0.7831, 0.7993, 0.8641], ["O", 0.653, 0.1515, 0.8918], ["O", 0.0453, 0.366, 0.8564], ["Sr", 0.9552, 0.8244, 0.9285], ["Ti", 0.5141, 0.1333, 0.8637], ["Ti", 0.1514, 0.1759, 0.6679], ["O", 0.8478, 0.7506, 0.7979], ["Ti", 0.2112, 0.4589, 0.8408], ["O", 0.1269, 0.3765, 0.7375], ["O", 0.6666, 0.831, 0.7628], ["Sr", 0.5799, 0.6556, 0.6783], ["O", 0.8435, 0.2274, 0.9608], ["O", 0.9858, 0.0155, 0.9599], ["O", 0.1172, 0.7449, 0.7967], ["O", 0.1671, 0.2045, 0.9109], ["O", 0.8639, 0.32, 0.7205], ["O", 0.3407, 0.6531, 0.641], ["O", 0.1542, 0.0061, 0.683], ["O", 0.3317, 0.1675, 0.6426], ["Ti", 0.1673, 0.77, 0.7132], ["Ti", 0.7, 0.2589, 0.8162], ["Sr", 0.9146, 0.8673, 0.7445], ["O", 0.1608, 0.8591, 0.6405], ["O", 0.1527, 0.9212, 0.8959], ["O", 0.5643, 0.4659, 0.7985], ["Ti", 0.1987, 0.8353, 0.8706], ["O", 0.5125, 0.1254, 0.8224], ["Sr", 0.7876, 0.9719, 0.8055], ["O", 0.8896, 0.4416, 0.8867], ["O", 0.2692, 0.6858, 0.8433], ["O", 0.5932, 0.287, 0.9615], ["O", 0.8388, 0.1503, 0.6404], ["O", 0.1788, 0.8392, 0.9592], ["Sr", 0.6353, 0.2982, 0.7353], ["Ti", 0.8509, 0.5304, 0.8565], ["O", 0.5249, 0.9778, 0.9583], ["Ti", 0.8372, 0.2567, 0.8731], ["Ti", 0.3, 0.1147, 0.715], ["O", 0.9098, 0.1976, 0.8982], ["Sr", 0.4972, 0.431, 0.8511], ["O", 0.0146, 0.6925, 0.8561], ["O", 0.6211, 0.4383, 0.6921], ["O", 0.7869, 0.1735, 0.8345], ["O", 0.677, 0.3336, 0.853], ["O", 0.9969, 0.1579, 0.6881], ["O", 0.1736, 0.339, 0.9613], ["Sr", 0.338, 0.0035, 0.7813], ["O", 0.9962, 0.7279, 0.6976], ["Ti", 0.5168, 0.9494, 0.703], ["O", 0.6869, 0.8571, 0.6428], ["Ti", 0.3189, 0.9919, 0.6587], ["O", 0.449, 0.141, 0.6919], ["O", 0.7417, 0.6081, 0.866], ["O", 0.3189, 0.5069, 0.6903], ["Ti", 0.2529, 0.548, 0.7223], ["O", 0.4148, 0.8175, 0.7878], ["Sr", 0.9729, 0.4694, 0.7681], ["O", 0.659, 0.3307, 0.6426], ["O", 0.9411, 0.9226, 0.8432], ["O", 0.3318, 0.5086, 0.8723], ["O", 0.5019, 0.4671, 0.6426], ["O", 0.6991, 0.0315, 0.6907], ["Ti", 0.5006, 0.7948, 0.754], ["O", 0.5141, 0.9855, 0.7399], ["Ti", 0.153, 0.1767, 0.9474], ["Ti", 0.1998, 0.6952, 0.9448], ["O", 0.094, 0.9856, 0.7893], ["O", 0.2045, 0.9417, 0.8385], ["O", 0.8619, 0.6899, 0.6441], ["O", 0.4157, 0.2053, 0.8772], ["O", 0.0403, 0.5363, 0.9581], ["Ti", 0.2478, 0.6947, 0.8054], ["O", 0.2127, 0.6944, 0.9065], ["O", 0.464, 0.9999, 0.6407], ["O", 0.6453, 0.8009, 0.8455], ["O", 0.7306, 0.2625, 0.7792], ["O", 0.8454, 0.8607, 0.6887], ["Ti", 0.0379, 0.8543, 0.8146], ["O", 0.2938, 0.1533, 0.9615], ["O", 0.2617, 0.3332, 0.8275], ["O", 0.3218, 0.8722, 0.6892], ["O", 0.3784, 0.2033, 0.7481], ["Sr", 0.3214, 0.3753, 0.7763], ["Ti", 0.5208, 0.3333, 0.6632], ["Sr", 0.4226, 0.0876, 0.9298], ["O", 0.1915, 0.6729, 0.7421], ["Sr", 0.8025, 0.4113, 0.937], ["O", 0.1965, 0.9308, 0.7334], ["Ti", 0.2026, 0.517, 0.6605], ["Sr", 0.1611, 0.1207, 0.8631], ["O", 0.4876, 0.7783, 0.711], ["Ti", 0.7476, 0.5616, 0.791], ["Sr", 0.8747, 0.4828, 0.6764]]}, "definitions": "The barrier for holes is the channel's valence edge less the insulator's, and that for electrons is the insulator's conduction edge less the channel's. By our own rule, the glass's valence edge passes over one filled level for every 20 anions, which in oxides usually puts it 0.2 to 0.7 eV under the highest, and with nitrogen can put it further. Its conduction edge passes over up to as many empty levels that are spread over fewer than ten atoms.", "run_times": ["r²SCAN and HSE06 on the channel's crystal (4 atoms): 11 s on 16 vCPUs (Intel Xeon).", "melt, quench and vibrations of the glass with PET-MAD, 6 runs (104 atoms): 2,027 to 2,237 s each on 4 vCPUs (AMD EPYC).", "r²SCAN relaxation of the glass in the DFT code, 6 runs (104 atoms): 113 to 345 s each on 16 vCPUs (AMD EPYC).", "levels of the glass in the DFT code, once with HSE06 and twice with dielectric-dependent PBE0, 6 runs (104 atoms): 245 to 674 s each on 16 vCPUs (AMD EPYC, Intel Xeon).", "melt and quench of the insulator on the channel with PET-MAD, 10 runs (281 atoms): 1,000 to 1,819 s each on 16 vCPUs (AMD EPYC).", "r²SCAN relaxation of the stack in the DFT code, 10 runs (371 atoms): 382 to 2,041 s each on 16 vCPUs (AMD EPYC, Intel Xeon)."]}